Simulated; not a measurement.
{"formula": "UGeO4", "space_group": "I4_1/a", "property": "magnetic ground state among collinear orders", "method": {"name": "r²SCAN+U (U = 1 eV on uranium)", "program": "dft", "known_error": "On oxides and halides of Ce and uranium we have tested it on only two measured magnets, which are too few to give its error."}, "notes": ["The moments are spins alone, and a site's is that within a sphere whose radius is about 0.4 of its atom's shortest bond.", "The values with spin–orbit coupling rest on a further run, with no atom moved and the spins started along c. All the others leave it out.", "The moments on uranium are the spins alone, without the orbital moment, which opposes the spin and is usually as large or larger. The real moments on uranium, and their order, may be quite different, or they may vanish.", "In our tests on UO₂, CeO₂ and CeF₃, the gap in r²SCAN+U was about 1 to 3 eV too narrow (against the measured gaps in Chen and Kaltsoyannis, J. Phys. Chem. C 126, 11426, 2022; Lukens et al., Chemical Science, 2023; and Itoh et al., Journal of Luminescence, 2009).", "With spin–orbit coupling a gap in r²SCAN+U is usually too narrow, so it needn't be nearer the real one than the gap without."], "caution": "Some of these results are doubtful; see the notes after them.", "values": {"magnetic_order": "antiferromagnetic", "kind_of_order_is_decided_in_this_method": true, "net_moment_μB_per_formula_unit": 0.0, "site_moments_μB": {"U": [1.7, -1.7]}, "with_spin_orbit": {"sizes_of_spin_moments_μB": {"U": 1.59}}, "without_it_on_the_same_k_points": {"sizes_of_spin_moments_μB": {"U": 1.7}}, "list_of_orders": [{"order": "parallel spins", "energy_meV_per_magnetic_atom": 0}, {"order": "the ground state's order (spins opposed in 1/4 of the U–U pairs at 3.81 Å and half at 5.09 Å)", "energy_meV_per_magnetic_atom": 1.0}, {"order": "spins opposed in half of the U–U pairs at 3.81 Å and none at 5.09 Å", "energy_meV_per_magnetic_atom": 1.9}, {"order": "spins opposed in half of the U–U pairs at 3.81 Å and all at 5.09 Å", "energy_meV_per_magnetic_atom": 2.2}, {"order": "spins opposed in all of the U–U pairs at 3.81 Å and none at 5.09 Å", "energy_meV_per_magnetic_atom": 4.0}]}, "structure": {"origin_choice": 2, "cell": {"a": 5.095, "c": 11.318}, "sites": [["U", "4a", 0, 0.25, 0.125], ["Ge", "4b", 0, 0.25, 0.625], ["O", "16f", 0.157, 0.0057, 0.2962]], "relaxed_in": "r²SCAN+U (U = 1 eV on uranium)", "starting_structure": "a calculated one from the Materials Project"}, "ground_state": {"method": "r²SCAN+U", "program": "dft", "energy_above_hull_meV_per_atom": 9}, "notes_on_the_results": {"notes": ["By their coarse meshes of k-points, the list's energies can be several meV off.", "Spins are opposed in 1/4 of the U–U pairs at 3.81 Å and in half at 5.09 Å. The spins form (101) layers 1.2 to 3.5 Å apart, two up and two down.", "This is the lowest state found from 11 collinear starts. The list's distances and energies, per U, are from rougher runs with fewer k-points, on the structure relaxed from parallel spins. With the two compared states relaxed and with the full k-points, this state lies 3.5 meV per U below parallel spins. The list leaves out further states, from +3.1 up.", "An order of the f orbitals strains the crystal by up to 0.5% and shifts atoms by up to 0.04 Å, which is averaged out in the structure that is given. Before that averaging, half of U has 8 O at 2.30 to 2.49 Å and half has 8 O at 2.29 to 2.48 Å.", "The electrons with a U may settle in several states, and this is the lowest that a search found in this cell. The orbitals with a U have less symmetry than the starting structure, and the atoms were free to follow. A run that starts from free atoms' orbitals, with high parallel spins, ends instead in a metal. That lies 50 meV per atom above the lowest state that a search of the orbitals finds, with both on a starting guess that a learned potential had relaxed and DFT hadn't."]}}